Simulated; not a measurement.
{"formula": "Y4CTe2Se", "space_group": "P2/m", "property": "optical response and colour of a metal", "method": {"name": "r²SCAN", "program": "dft", "known_error": "In our tests on 21 metals, its reflectance near 633 nm missed the measured one by 4 percentage points in the median, but by 19 to 28 in copper, TiN and AuAl₂, and in an earlier test by 38 in VN."}, "notes": ["The spectrum is that of independent particles, without local fields or spin–orbit coupling. The free electrons' damping isn't calculated, but taken as 0.1 eV. The transitions between bands are smeared by 0.1 eV, and their lifetimes, which would smooth peaks and dips, are left out.", "A reflectance is a flat surface's at normal incidence, and the colour is that of its mirror reflection in daylight. They and ε are means over polarisations. The film is free-standing and has that mean ε, and the sunlight is AM1.5G. The sphere is far smaller than the wavelength, and a value for a range is a mean over photon energy. The dip is the lowest clear local minimum from 390 to 750 nm, and its place is only rough.", "The lowest plasmon is taken as the first energy at which ε₁ rises through zero with an ε₂ under 2, or under 5 if that zero is sharp. The strongest peak of energy loss can lie far higher. Over 8 eV ε₁ often grazes zero, so the plasmon can be many eV wide, and another zero could have counted. Its energy hasn't been tested against measurement."], "structure": {"cell": {"a": 7.086, "b": 4.004, "c": 7.328, "beta": 108.3}, "sites": [["Y", "2m", 0.2282, 0, 0.7975], ["Y", "2n", 0.204, 0.5, 0.1954], ["C", "1a", 0, 0, 0], ["Te", "1f", 0, 0.5, 0.5], ["Te", "1g", 0.5, 0, 0.5], ["Se", "1e", 0.5, 0.5, 0]], "relaxed_in": "r²SCAN", "starting_structure": "a calculated one from the Alexandria database"}, "values": {"unscreened_plasma_energy_of_free_electrons_eV": 2.67, "least_unscreened_plasma_energy_over_polarisations_eV": 2.05, "polarisation_of_plasmon_and_onset": "in the direction in which the crystal conducts best", "lowest_plasmon_eV": 15.97, "interband_onset_eV": null, "reflectance_percent": {"450 nm": 25, "550 nm": 29, "633 nm": 30, "650 nm": 31}, "permittivity_at_633_nm": {"ε1": 6.1, "ε2": 6.8}, "dip_in_reflectance": {"wavelength_nm": 450, "reflectance_percent": 25}, "interband_ε2": {"0.5 eV": 21, "0.75 eV": 13, "1 eV": 8.7, "1.25 eV": 6.3, "1.5 eV": 6.5, "2 eV": 6.8, "3 eV": 5.7, "5 eV": 9.3}, "colour_CIELAB": {"L*": 61, "a*": 1, "b*": 4, "C*": 5}, "sunlight_absorbed_by_an_opaque_piece_percent": 66, "daylight_through_a_10_nm_film_percent": 52, "width_of_hyperbolic_range_eV": 0.0, "absorption_of_a_small_sphere_in_water_um2_per_um3": {"400 to 700 nm": 13, "700 to 1350 nm": 9.3}, "mean_interband_ε2_from_800_to_2500_nm": 11}, "ground_state": {"method": "r²SCAN", "program": "dft", "energy_above_hull_meV_per_atom": 14, "magnetic_order": "none"}, "notes_on_the_results": {"notes": ["The free electrons' plasma energy is 2.67 eV (2.9 perpendicular to the bc plane, 2.9 along b and 2.1 along c). The plasmon is given for light polarised in the direction in which the crystal conducts best. That polarisation's ε₁ first rises through zero at 1.18 eV, but with an ε₂ of 6.3 that is too damped to count as a plasmon. The lowest zero that is sharp, or has little loss, is the plasmon at 15.97 eV.", "Up to 8 eV, the mean ε₂ of the transitions between bands has local peaks of 23 at 0.6 eV and 10 at 4.7 eV. For light polarised in the direction in which the crystal conducts best, the ε₂ of the transitions between bands is already over 1 at 0.3 eV, the lowest energy that is looked at, so no onset is given. A clear window, in which it stays under 1 just above the plasmon, is looked for only where the plasmon lies under 5 eV.", "At 633 nm, depending on the polarisation, the reflectance runs from 27 to 34%, a contrast of 7 points.", "The absorption of a small sphere of it in water has no strong, clear peak between 0.5 and 5 eV, but rises to 39 μm² per μm³ by 5 eV. The sphere's plasmon needs ε₁ near −3.5 and a small ε₂.", "From 6.04 eV to 6.47 eV, ε₁ is negative for one polarisation and positive for another, and that is the widest of several such stretches. But to count as hyperbolic it has to be larger in size than ε₂ in both, and no such range is 0.05 eV wide. Within that stretch it comes nearest at 6.34 eV, where ε is −1.4 + 9.1i nearly perpendicular to the ab plane and 1.3 + 8.2i along b."]}, "run_times": {"this_property": ["r²SCAN single point with independent-particle optics (8 atoms, 300 k-points, 150-point k-mesh for the optics, 125 bands, k·p interpolation between the k-points): 2.4 min on 4 vCPUs (AMD EPYC)."]}}